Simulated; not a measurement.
{"title": "Hydrogen abstraction by a radical, on α-cristobalite SiO₂(101) with 4.9 single silanols per nm²: first SiH(NMe₂)₃ binds at O–H and loses NMe₂ as HNMe₂; and in this step the radical H takes a hydrogen from the grafted group's central atom", "sort": "hydrogen abstraction by a radical", "process": "Steps of this sort occur in a plasma's half-cycle of atomic layer deposition. These molecules and this surface are one of many combinations that were calculated for comparison, and need not be a working process.", "equation": "O–SiH(NMe₂)₂* + H → O–Si(NMe₂)₂* + H₂", "notation": "A star marks what is bound to the surface. The atoms before a grafted atom count the surface's hydrogens that its ligands have taken, and it may be bonded to more. NMe₂ is dimethylamido.", "surface": "α-cristobalite SiO₂(101) with 4.9 single silanols per nm², carrying the product of O–H* + SiH(NMe₂)₃ → O–SiH(NMe₂)₂* + HNMe₂. Its Si atom is bonded to one O of the face's own", "molecules": ["SiH(NMe₂)₃, tris(dimethylamino)silane (3DMAS)", "H, hydrogen atom", "H₂, hydrogen"], "series": [{"series": "on several surfaces: first SiH(NMe₂)₃ binds at X–H and loses NMe₂ as HNMe₂; and in this step the radical H takes a hydrogen from the grafted group's central atom", "what_changes": "the surface", "here": "α-cristobalite SiO₂(101) with 4.9 single silanols per nm²"}, {"series": "on α-cristobalite SiO₂(101) with 4.9 single silanols per nm²: first a precursor of Si binds at O–H and loses NMe₂ as HNMe₂; and in this step the radical H takes a hydrogen from the grafted group's central atom", "what_changes": "the rest of the precursor", "here": "SiH(NMe₂)₃"}, {"series": "on α-cristobalite SiO₂(101) with 4.9 single silanols per nm²: first SiH(NMe₂)₃ binds at O–H and loses NMe₂ as HNMe₂; and in this step the radical R takes a hydrogen from the grafted group's central atom", "what_changes": "the radical R", "here": "H"}], "method": {"slab": "The slab was cut from the bulk crystal, with two sheets of tetrahedra. Its lowest layers are held at the bulk's places, and their cut bonds are capped with H. Its top was annealed with the learned potential PET-MAD-S 1.6, and r²SCAN+rVV10 then chose among several forms. The cell has r²SCAN+rVV10's own lattice constants. For this record DFT relaxed all but the 40 held atoms of the slab's 131 (Si₃₃C₄H₂₈N₂O₆₄), in a periodic cell of 12.86 by 12.86 Å at 99° (1.63 nm²) that is 25 Å high.", "dft": "Plane-wave PAW DFT in our DFT code, with a cutoff of 540 eV (around which the plane waves fade out), the Γ point alone, Gaussian smearing of 0.01 eV and a dipole correction. Each gas is one molecule in a box, at the same cutoff. Structures were converged on r²SCAN+rVV10's own forces, to 0.03 eV/Å unless a doubt says otherwise, by our optimiser, in which a learned potential only chooses the next point. Each energy is then a single point with a search for lower electronic states, magnetic ones included. The values in HSE06-D3(BJ), rev-vdW-DF2, RPBE and ωB97M-V are such single points on r²SCAN+rVV10's structures, and not those methods' own minima or saddles. RPBE has no dispersion term, so can put a state that dispersion binds, as it does a large adsorbed molecule, far too high.", "search": "The radical was set down by rule at the most open site, and the path was sought in DFT from there, with no wider search. Each saddle has a negative curvature in DFT, and was followed down on both sides. Another path, or another reaction altogether, may exist.", "clusters": "A value “on a cluster” is the slab's in ωB97M-V, plus the named method's less ωB97M-V's on H7N2OSi, which is cut from each structure around the reacting atoms, with H on its 5 cut bonds. A gas is its own cluster. Those runs are our DFT code's, all-electron and scalar-relativistic, with the functionals in x2c-TZVPPall with added diffuse functions, and with no counterpoise correction. CCSD(T) is on restricted Hartree–Fock orbitals, with a frozen core and frozen natural orbitals, in x2c-TZVPPall, and MP2 adds the step to x2c-QZVPPall with diffuse functions, without extrapolating. Whatever the cluster leaves out, such as most of a molecule's binding by dispersion, stays the hybrid's. As a test of the cut, the change from r²SCAN+rVV10 to ωB97M-V in the reaction energy differs by 0.01 eV between cluster and slab, or 1% of that value.", "zero_point_terms": "They are harmonic, from the vibrations of 6 atoms at and around the reacting bonds, with all the others held. Each is for r²SCAN+rVV10's own states, and needn't suit a method whose value is between others.", "warnings": "The optimiser's points go through the program's interface for dynamics, which can warn of a trajectory's energy whenever the search jumps to an unrelated structure. A real change of electronic state at a given structure shows against its single point, and is then listed as a doubt."}, "known_errors": ["This sort of step hasn't been checked against measurements. Where 17 of our saddles' energies from the gas were set against experiments, mostly for small molecules on silicon and metals, r²SCAN+rVV10 was off by 0.38 eV on average (70% of their mean size), and too low in 16. On the same structures the error was 0.30 eV (55%) in rev-vdW-DF2, 0.28 eV (51%) in RPBE.", "On our structures, mostly of non-metals, VASP's single points repeated 133 of r²SCAN+rVV10's barriers to 0.008 eV on average (1% of their mean size), and 159 reaction energies to 0.012 eV (1%). A finer k-mesh moved such values by under 0.01 eV on average (under 1%), and by 0.17 eV at most.", "Energies are electronic ones, extrapolated to no smearing, with no zero-point, thermal or entropy terms and no spin–orbit coupling. They hold for this slab and coverage, and the slab's size wasn't varied for this case."], "reacting_bonds": {"site_and_mechanism": "from a SiH bonded to two N and one O", "bonds_to_form": ["H132–H113"], "bonds_to_break": ["Si112–H113"]}, "outcome": "One saddle was found on the path. The path's largest rise is from the path's end to the products apart.", "values": [{"quantity": "barrier", "definition": "The energy of the saddle less that of the path's start. That minimum lies above the reactants apart in CCSD(T) on a cluster, HSE06-D3(BJ) and ωB97M-V, so there the rise from the gas is larger.", "eV": {"r²SCAN+rVV10": 0.01, "CCSD(T) on a cluster": 0.11, "HSE06-D3(BJ)": 0.02, "rev-vdW-DF2": -0.03, "RPBE": -0.03, "ωB97M-V": 0.08}, "agreement": "The slab's 4 methods with dispersion lie on both sides of zero, and span 0.11 eV.", "zero_point_term_to_add_eV": {"r²SCAN+rVV10": -0.05}}, {"quantity": "saddle's energy from the gas", "definition": "The energy of the saddle less that of the reactants apart. It's negative where the saddle lies below the gas's level.", "eV": {"r²SCAN+rVV10": -0.04, "CCSD(T) on a cluster": 0.24, "HSE06-D3(BJ)": 0.08, "rev-vdW-DF2": -0.09, "RPBE": 0.05, "ωB97M-V": 0.23}, "agreement": "The slab's 4 methods with dispersion disagree on the sign, and span 0.32 eV. RPBE, without dispersion, has the opposite sign to r²SCAN+rVV10. CCSD(T) on a cluster has the opposite sign to r²SCAN+rVV10.", "zero_point_term_to_add_eV": {"r²SCAN+rVV10": -0.04}}, {"quantity": "reverse barrier", "definition": "The energy of the saddle less that of the path's end.", "eV": {"r²SCAN+rVV10": 0.55, "CCSD(T) on a cluster": 0.66, "HSE06-D3(BJ)": 0.53, "rev-vdW-DF2": 0.64, "RPBE": 0.68, "ωB97M-V": 0.59}, "agreement": "The slab's 4 methods with dispersion span 0.11 eV, or 20% of r²SCAN+rVV10's value.", "zero_point_term_to_add_eV": {"r²SCAN+rVV10": -0.11}}, {"quantity": "largest rise", "definition": "Each method's own largest rise from one state to a later one, between the reactants and the products, among the states that it calculated. In r²SCAN+rVV10 it's from the path's end to the products apart.", "eV": {"r²SCAN+rVV10": 0.04, "CCSD(T) on a cluster": 0.24, "HSE06-D3(BJ)": 0.08, "rev-vdW-DF2": 0.05, "RPBE": 0.08, "ωB97M-V": 0.23}, "agreement": "The slab's 4 methods with dispersion span 0.19 eV.", "zero_point_term_to_add_eV": {"r²SCAN+rVV10": -0.05}}, {"quantity": "adsorption energy", "definition": "The energy of the path's start less that of the reactants apart. It's negative where the gas binds, before it reacts. That state is only where the aimed path led, and no other place was searched.", "eV": {"r²SCAN+rVV10": -0.05, "CCSD(T) on a cluster": 0.13, "HSE06-D3(BJ)": 0.06, "rev-vdW-DF2": -0.06, "RPBE": 0.08, "ωB97M-V": 0.15}, "agreement": "The slab's 4 methods with dispersion disagree on the sign, and span 0.21 eV. RPBE, without dispersion, has the opposite sign to r²SCAN+rVV10. CCSD(T) on a cluster has the opposite sign to r²SCAN+rVV10.", "zero_point_term_to_add_eV": {"r²SCAN+rVV10": 0.01}}, {"quantity": "reaction energy", "definition": "The energy of the products apart less that of the reactants apart. It's negative where the step releases energy. The surface after was relaxed from this path's end, and may not be in its lowest form.", "eV": {"r²SCAN+rVV10": -0.55, "CCSD(T) on a cluster": -0.37, "HSE06-D3(BJ)": -0.4, "rev-vdW-DF2": -0.68, "RPBE": -0.63, "ωB97M-V": -0.32}, "agreement": "The slab's 4 methods with dispersion agree on the sign, and span 0.36 eV, or 65% of r²SCAN+rVV10's value. RPBE, without dispersion, has the same sign as r²SCAN+rVV10.", "zero_point_term_to_add_eV": {"r²SCAN+rVV10": 0.02}}, {"quantity": "reaction energy before anything leaves", "definition": "The energy of the path's end less that of the reactants apart.", "eV": {"r²SCAN+rVV10": -0.59, "CCSD(T) on a cluster": -0.42, "HSE06-D3(BJ)": -0.46, "rev-vdW-DF2": -0.73, "RPBE": -0.62, "ωB97M-V": -0.36}, "agreement": "The slab's 4 methods with dispersion agree on the sign, and span 0.37 eV, or 63% of r²SCAN+rVV10's value. RPBE, without dispersion, has the same sign as r²SCAN+rVV10.", "zero_point_term_to_add_eV": {"r²SCAN+rVV10": 0.07}}, {"quantity": "desorption energy of what leaves", "definition": "The energy of the products apart less that of the path's end. It includes the surface's relaxation afterwards, and no barrier to it was searched for.", "eV": {"r²SCAN+rVV10": 0.04, "CCSD(T) on a cluster": 0.04, "HSE06-D3(BJ)": 0.06, "rev-vdW-DF2": 0.05, "RPBE": -0.01, "ωB97M-V": 0.04}, "agreement": "The slab's 4 methods with dispersion agree on the sign, and span 0.02 eV.", "zero_point_term_to_add_eV": {"r²SCAN+rVV10": -0.05}}], "rate_constants": {"about": "log₁₀ of rates in s⁻¹ over one saddle at one site, by harmonic transition-state theory. Each takes its method's energies, and r²SCAN+rVV10's quantum vibrations of the atoms that the zero-point terms cover, with those under 50 cm⁻¹ raised to that. The spread is that of the methods with dispersion. It isn't the whole error, since tunnelling, other paths, anharmonic motion and the other atoms' entropy are left out. None is given where a barrier is too low for the theory, or from a molecule that the method binds by under 3kT. They haven't been checked against measurements, and aren't rates of growth or etching.", "tables": [{"of": "From the gas over the saddle. It's for a free site and an ideal gas at 1 Torr, and holds while adsorbed molecules mostly desorb again. None is given where they would mostly fill the site.", "rates": [{"celsius": 100, "log10_per_second": {"r²SCAN+rVV10": null, "CCSD(T) on a cluster": 3.2, "HSE06-D3(BJ)": 5.4, "rev-vdW-DF2": null, "RPBE": 5.7, "ωB97M-V": 3.3}}, {"celsius": 200, "log10_per_second": {"r²SCAN+rVV10": null, "CCSD(T) on a cluster": 3.7, "HSE06-D3(BJ)": 5.5, "rev-vdW-DF2": null, "RPBE": null, "ωB97M-V": 3.9}}, {"celsius": 300, "log10_per_second": {"r²SCAN+rVV10": null, "CCSD(T) on a cluster": 4.1, "HSE06-D3(BJ)": 5.6, "rev-vdW-DF2": null, "RPBE": null, "ωB97M-V": 4.3}}, {"celsius": 400, "log10_per_second": {"r²SCAN+rVV10": null, "CCSD(T) on a cluster": 4.4, "HSE06-D3(BJ)": null, "rev-vdW-DF2": null, "RPBE": null, "ωB97M-V": 4.5}}]}]}, "notes": ["A separate search over sites and conformers found no product of this equation alone that lies more than 0.05 eV below this path's."], "states": {"about": "All of these are r²SCAN+rVV10's, unless a key names another method. An atom's number is its place in the cell, and a bonded neighbour is any atom within about 1.3 times the sum of the covalent radii, which at a saddle can be a mere contact. Energies count from the surface before the step, with any arriving gas far away. An imaginary wavenumber is from DFT's curvature along a direction that the optimiser's model gave, so its size is a lower limit. Stiff vibrations are the harmonic ones above 1300 cm⁻¹, of the atoms around the reacting bonds alone. Atoms' moments are Hirshfeld's. A slab's gap and edges are those of the whole thin slab at its k-points, surface states and underside included, so they aren't the material's own. Where a molecule has no bound empty level, its LUMO is a state of its box. The dipole is the whole cell's, and is positive where its positive end is on top.", "in_order": [{"state": "the surface before the step", "is": "a minimum", "lengths_Å": {"Si112–H113": 1.48}, "stiff_vibrations_per_cm": [2229], "bonded_neighbours_Å": {"Si112": "H113 1.48, O104 1.63, N124 1.69, N115 1.76", "H113": "Si112 1.48"}, "bader_charges_e": {"Si112": 3.16, "H113": -0.71}, "gap_eV": {"r²SCAN+rVV10": 4.43, "HSE06-D3(BJ)": 5.27}, "band_edges_from_the_vacuum_eV": {"r²SCAN+rVV10": {"highest_filled": -5.44, "lowest_empty": -1.01}, "HSE06-D3(BJ)": {"highest_filled": -6.13, "lowest_empty": -0.86}}, "dipole_e_Å": 0.44}, {"state": "the arriving gas", "is": "an atom of H", "bonded_neighbours_Å": {"H132": "none"}, "bader_charges_e": {"H132": 0.0}, "moments_muB": {"molecule": 1.0, "H132": 1.0}}, {"state": "the path's start", "is": "a minimum", "energy_eV": -0.05, "lengths_Å": {"H132–H113": 1.53, "Si112–H113": 1.51}, "stiff_vibrations_per_cm": [1860], "bonded_neighbours_Å": {"Si112": "H113 1.51, O104 1.62, N124 1.69, N115 1.76", "H113": "Si112 1.51", "H132": "none"}, "bader_charges_e": {"Si112": 3.13, "H113": -0.65, "H132": -0.06}, "moments_muB": {"cell": 1.0, "H132": 0.77}, "gap_eV": {"r²SCAN+rVV10": 2.95, "HSE06-D3(BJ)": 3.99}, "dipole_e_Å": 0.35}, {"state": "the saddle", "is": "a saddle", "energy_eV": -0.04, "lengths_Å": {"H132–H113": 1.22, "Si112–H113": 1.58}, "angles_deg": {"Si112–H113–H132": 179}, "imaginary_wavenumber_per_cm": 583, "bonded_neighbours_Å": {"Si112": "H113 1.58, O104 1.62, N124 1.69, N115 1.76", "H113": "Si112 1.58", "H132": "none"}, "bader_charges_e": {"Si112": 3.06, "H113": -0.55, "H132": -0.09}, "moments_muB": {"cell": 1.0, "H132": 0.62, "Si112": 0.17}, "gap_eV": {"r²SCAN+rVV10": 2.69, "HSE06-D3(BJ)": 3.4}, "dipole_e_Å": 0.31}, {"state": "the path's end", "is": "a minimum", "energy_eV": -0.59, "lengths_Å": {"H132–H113": 0.74, "Si112–H113": 3.37}, "stiff_vibrations_per_cm": [4375], "bonded_neighbours_Å": {"Si112": "O104 1.63, N124 1.71, N115 1.77", "H113": "H132 0.74", "H132": "H113 0.74"}, "bader_charges_e": {"Si112": 2.4, "H113": 0.0, "H132": -0.01}, "moments_muB": {"cell": 1.0, "Si112": 0.6}, "gap_eV": {"r²SCAN+rVV10": 2.2, "HSE06-D3(BJ)": 2.73}, "dipole_e_Å": 0.4}, {"state": "the surface after the step", "is": "a minimum", "bonded_neighbours_Å": {"Si112": "O104 1.63, N124 1.71, N115 1.77"}, "bader_charges_e": {"Si112": 2.39}, "moments_muB": {"cell": 1.0, "Si112": 0.63}, "gap_eV": {"r²SCAN+rVV10": 2.19, "HSE06-D3(BJ)": 2.76}, "band_edges_from_the_vacuum_eV": {"r²SCAN+rVV10": {"highest_filled": -4.4, "lowest_empty": -2.21}, "HSE06-D3(BJ)": {"highest_filled": -4.86, "lowest_empty": -2.09}}, "dipole_e_Å": 0.39}, {"state": "the leaving gas", "is": "a molecule of H₂", "lengths_Å": {"H132–H113": 0.74}, "stiff_vibrations_per_cm": [4427], "bonded_neighbours_Å": {"H113": "H132 0.74", "H132": "H113 0.74"}, "bader_charges_e": {"H113": 0.0, "H132": 0.0}, "homo_lumo_gap_eV": {"r²SCAN+rVV10": 10.91, "HSE06-D3(BJ)": 11.49}}]}, "structures": {"about": "Positions in Å of the reacting groups and the atoms that hold them, with the vacuum along +z. The slab is periodic in its plane, so two bonded atoms may be printed a cell apart. The minima and saddles are r²SCAN+rVV10's.", "the path's start": "O104 4.85 11.63 14.21; Si112 4.38 11.76 15.76; H113 5.27 10.91 16.64; N115 2.77 11.05 15.84; N124 4.43 13.36 16.32; H132 5.99 10.01 17.66", "the saddle": "O104 4.84 11.65 14.22; Si112 4.35 11.79 15.77; H113 5.31 10.93 16.69; N115 2.77 11.03 15.85; N124 4.35 13.39 16.30; H132 6.02 10.25 17.40", "the path's end": "O104 4.81 11.68 14.25; Si112 4.30 11.80 15.80; H113 6.21 9.17 16.69; N115 2.74 10.96 15.87; N124 4.09 13.43 16.26; H132 6.69 8.60 16.72"}, "run_times": ["search for the lowest product with the learned potential PET-MAD and D3(BJ), 2 runs (132 to 141 atoms): 536 to 1,031 s each on 16 vCPUs (AMD EPYC, Intel Xeon).", "first guesses at the step's saddles with the learned potential PET-MAD and D3(BJ) (141 atoms): 872 s on 16 vCPUs (Intel Xeon).", "relaxations with a learned potential, and not DFT (131 atoms): 68 s on one shared H100.", "checks of the proposed structures with the learned potential PET-MAD and D3(BJ) (141 atoms): 73 s on 8 vCPUs (AMD EPYC).", "r²SCAN+rVV10 relaxation in our DFT code, with the learned potential PET-MAD choosing the steps, 11 runs (112 to 131 atoms): 32 to 523 s each on 16 vCPUs (AMD EPYC).", "r²SCAN+rVV10 single point in our DFT code, with a search for lower electronic states, 14 runs (112 to 132 atoms): 43 to 228 s each on 16 vCPUs (AMD EPYC, Intel Xeon).", "r²SCAN+rVV10 relaxation of a molecule in our DFT code, with the learned potential PET-MAD choosing the steps, 3 runs (1 to 29 atoms): 16 to 43 s each on 8 vCPUs (AMD EPYC).", "r²SCAN+rVV10 single point of a molecule in our DFT code, with a search for lower electronic states, 3 runs (1 to 29 atoms): 18 to 45 s each on 8 vCPUs (AMD EPYC).", "r²SCAN+rVV10 search for saddles and their ends in our DFT code, with the learned potential PET-MAD choosing the steps (132 atoms): 777 s on 16 vCPUs (AMD EPYC).", "rev-vdW-DF2 single point of a molecule in our DFT code, with a search for lower electronic states, 2 runs (1 to 2 atoms): 11 to 17 s each on 8 vCPUs (AMD EPYC).", "RPBE single point of a molecule in our DFT code, with a search for lower electronic states, 2 runs (1 to 2 atoms): 6 to 10 s each on 8 vCPUs (AMD EPYC).", "HSE06-D3(BJ) single point of a molecule in our DFT code, with a search for lower electronic states, 2 runs (1 to 2 atoms): 8 to 9 s each on 8 vCPUs (AMD EPYC).", "ωB97M-V single point of a molecule in our DFT code, with a search for lower electronic states, 2 runs (1 to 2 atoms): 26 to 31 s each on 8 vCPUs (AMD EPYC).", "rev-vdW-DF2 single point in our DFT code, with a search for lower electronic states (131 atoms): 39 s on 16 vCPUs (AMD EPYC).", "RPBE single point in our DFT code, with a search for lower electronic states (131 atoms): 29 s on 16 vCPUs (AMD EPYC).", "HSE06-D3(BJ) single point in our DFT code, with a search for lower electronic states (131 atoms): 14 s on one H200.", "ωB97M-V single point in our DFT code, with a search for lower electronic states (131 atoms): 28 s on one H200.", "rev-vdW-DF2 single points on 4 structures in our DFT code, with a search for lower electronic states (132 atoms): 402 s on 16 vCPUs (AMD EPYC).", "RPBE single points on 4 structures in our DFT code, with a search for lower electronic states (132 atoms): 233 s on 16 vCPUs (AMD EPYC).", "HSE06-D3(BJ) single points on 4 structures in our DFT code, with a search for lower electronic states (132 atoms): 52 s on one H200.", "ωB97M-V single points on 4 structures in our DFT code, with a search for lower electronic states (132 atoms): 122 s on one H200.", "r²SCAN+rVV10 force constants by finite differences in our DFT code, 5 runs (130 to 132 atoms): 204 to 599 s each on 16 vCPUs (AMD EPYC).", "r²SCAN+rVV10 force constants by finite differences in our DFT code, 2 runs (1 to 2 atoms): 19 to 34 s each on 8 vCPUs (AMD EPYC).", "single points of a molecule or a capped cluster in HSE06-D3(BJ), ωB97M-V, r²SCAN+rVV10, in a triple-zeta basis, in our DFT code, 7 runs (1 to 11 atoms): 3 to 9 s each on 8 vCPUs (AMD EPYC).", "CCSD(T) of a molecule or a capped cluster in a triple-zeta basis, with MP2 in a quadruple-zeta one, in our DFT code, 7 runs (1 to 11 atoms): 2 to 77 s each on 8 vCPUs (AMD EPYC)."]}